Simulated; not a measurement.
{"formula": "SrPdIn4", "space_group": "Cmcm", "property": "surface energy and work function", "of": {"face": "(0 1 0)", "terminations": ["In, with Sr at 0.92 Å beneath it as cut", "2 In, with In at 1.20 Å beneath it as cut"]}, "method": {"name": "r²SCAN on a slab", "program": "dft", "known_error": "In our r²SCAN tests, work functions were 0.2 eV too low on average and up to 0.7 (37 faces of 16 crystals), and five elements' mean surface energies within 21% of measurement; compounds' are untested."}, "notes": ["The surface stress is rough: in our test on one face of a metal, it went from 0.8 to 1.9 N/m with the mesh and the thickness.", "The cut breaks 17.4 In–In (3.20 to 3.21 Å) and 17.4 Sr–In (3.32 to 3.64 Å) bonds per nm², for the two new faces together.", "The slab's two sides differ, so its energy and stress are their means, and any pair of numbers is in the order of the terminations.", "The slab is bare and stoichiometric. A learned potential (PET-OMat) chose its cut and starting positions, from which r²SCAN relaxed it, with its middle held. A reconstruction may have been missed, and no other thickness was tried."], "structure": {"cell": {"a": 4.583, "b": 17.196, "c": 7.516}, "sites": [["Sr", "4c", 0, 0.3766, 0.25], ["Pd", "4c", 0, 0.7251, 0.25], ["In", "4a", 0, 0, 0], ["In", "4c", 0, 0.5697, 0.25], ["In", "8f", 0, 0.1851, 0.0511]], "relaxed_in": "r²SCAN", "starting_structure": "a calculated one from the Materials Project", "slab": {"atoms": 24, "thickness_A": 17.2, "surface_cell": {"a": 4.58, "b": 7.52, "gamma": 90.0}}}, "values": {"mean_surface_energy_J_per_m2": 0.76, "work_function_eV": [3.62, 4.1], "mean_tensile_surface_stress_averaged_over_directions_N_per_m": 0.2, "outer_atoms_move_out_from_slab_middle_A": [{"In": -0.07}, {"In": -0.21}]}, "ground_state": {"method": "r²SCAN", "program": "dft", "energy_above_hull_meV_per_atom": 2, "magnetic_order": "none"}, "notes_on_the_results": {"notes": ["Another cut of this face gives 0.76 J/m²."]}, "run_times": {"this_property": ["The learned potential PET-OMat, first guess at the structure, which DFT may not use (12 atoms): 11 s on 4 vCPUs (AMD EPYC).", "The learned potential PET-OMat, screening and relaxations of candidate slabs, 3 runs (at most 112 atoms): from 26 s (1 face) to 3.6 min (14 faces) on 16 vCPUs (AMD EPYC), summing to 4.7 min.", "r²SCAN relaxation in a fixed cell, 4 runs (cell with vacuum): from 35 s (24 atoms, 40 k-points, 4 steps) to 2.0 min (48 atoms, 20 k-points, 5 steps) on 16 vCPUs (AMD EPYC), summing to 4.9 min.", "r²SCAN single point, 8 runs: from 35 s (12 atoms, 768 k-points) to 1.8 min (48 atoms, 35 k-points, cell with vacuum) on 16 vCPUs (AMD EPYC), summing to 9.1 min.", "Together these used 5.0 vCPU-hours.", "These runs were for 4 cuts of its faces together."]}}